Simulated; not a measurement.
{"formula": "Ag3ZnGa3", "space_group": "P6_3/m", "property": "relaxed structure and formation energy", "method": {"name": "r²SCAN", "program": "dft", "known_error": "On alloys and other crystals with few anions or none in our tests, it missed measured formation enthalpies by 0.05 eV per atom and volumes by 1.5% on average. Its competing phases and elements may have used any of our builds. Put on one zero, their energies agreed within 0.13 meV per atom in nine of ten, but about one magnetic run in fifty ended in another state."}, "notes": ["A learned potential took the relaxation's first steps, and DFT finished it. No distortion of lower symmetry was looked for, except any that an order of spins or orbitals brings, so the crystal may be unstable against one.", "The hull is built from a list of measured and predicted phases of these elements, in the same method. Most of those were relaxed by a learned potential and then loosely by DFT, which in a few left the potential's cell as it was.", "In our tests the cohesive energies of 22 transition metals missed by 0.4 eV per atom on average, and a compound carries its elements' errors in proportion.", "The states at the Fermi level are averaged over about 0.1 eV.", "The formation energy is relative to fcc Ag, hcp Zn and α-Ga.", "Our list of phases has no other structure of this formula, so none was compared."], "structure": {"cell": {"a": 7.433, "c": 4.892}, "sites": [["Ag", "6h", 0.4746, 0.0923, 0.25], ["Zn", "2c", "1/3", "2/3", 0.25], ["Ga", "6h", 0.0511, 0.8108, 0.25]], "relaxed_in": "r²SCAN", "before_relaxation": {"source": "a calculated one from the Alexandria database", "space_group": "P6_3/m", "cell": {"a": 7.623, "c": 4.875}, "sites": [["Ag", "6h", 0.4753, 0.0943, 0.25], ["Zn", "2c", "1/3", "2/3", 0.25], ["Ga", "6h", 0.0535, 0.8071, 0.25]]}}, "values": {"formation_energy_eV_per_atom": 0.071, "energy_above_hull_meV_per_atom": 96, "cohesive_energy_eV_per_atom": 2.59, "band_gap_eV": 0.0, "states_at_fermi_level_per_eV_per_atom": 0.27, "unenhanced_sommerfeld_coefficient_mJ_per_K2_per_mol_of_atoms": 0.64, "density_g_per_cm3": 8.49, "volume_Å3_per_atom": 16.72, "magnetic_order": "none", "dimensions_of_bonding": 3, "is_polar": false, "nearest_neighbours_Å": {"Ag–Ga": 2.77, "Ag–Zn": 2.79}, "neighbours": {"Ag": "5 Ga at 2.77 to 2.93 Å, 3 Zn (1 at 2.79 and 2 at 2.95 Å) and 4 Ag (2 at 2.84 and 2 at 2.92 Å) [anticuboctahedron]", "Zn": "9 Ag (3 at 2.79 and 6 at 2.95 Å) and 3 Ga at 2.79 Å [anticuboctahedron]", "Ga": "5 Ag at 2.77 to 2.93 Å, 1 Zn at 2.79 Å and 6 Ga (2 at 2.82 and 4 at 2.94 Å) [anticuboctahedron]"}, "lowest_mixture_of_other_formulas": [{"formula": "Ag4ZnGa", "space_group": "Pnma", "share_of_atoms": 0.584, "formation_energy_eV_per_atom": -0.036, "structure_is_from": "Alexandria"}, {"formula": "Ga", "share_of_atoms": 0.331}, {"formula": "Ag6Zn7", "space_group": "R-3m", "share_of_atoms": 0.084, "formation_energy_eV_per_atom": -0.052, "structure_is_from": "Alexandria"}], "energy_above_that_mixture_meV_per_atom": 96}, "notes_on_the_results": {"notes": ["No lower state came from starting with parallel spins.", "Its electrons could fill whole bands, but these overlap the next by at least 1.44 eV."]}, "run_times": {"relaxation_and_ground_state": ["The learned potential PET-MAD, first guess at the structure, which DFT may not use (14 atoms): 14 s on 4 vCPUs (AMD EPYC).", "r²SCAN single point, 2 runs (14 atoms): 13 s (200 k-points, light settings) and 18 s (45 k-points, spin-polarised) on 4 vCPUs (Intel Xeon).", "r²SCAN single point, 3 runs (14 atoms): from 6 s to 11 s (both of those: 200 k-points, spin-polarised, light settings) on 16 vCPUs, summing to 25 s.", "r²SCAN relaxation, 2 runs (14 atoms): 10 s (200 k-points, 6 steps) and 25 s (490 k-points, 7 steps) on 16 vCPUs (Intel Xeon).", "r²SCAN single point with band energies (14 atoms, 216 k-points, bands at 128 k-points): 18 s on 16 vCPUs (Intel Xeon).", "Together these used 24 vCPU-minutes."]}}